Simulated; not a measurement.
{"formula": "CsHgBr3", "space_group": "P3_121", "property": "large polarons", "method": {"name": "r²SCAN+rVV10, by Fröhlich's model and Feynman's solution of it, from the band masses, the Born charges and the vibrations at Γ, with the response to a field in r²SCAN", "program": "dft", "known_error": "In our tests on six simple semiconductors and halides, the electrons' coupling lay within 20% of the value that follows from measurements in five (listed by Devreese, arXiv:cond-mat/0004497) and was half of it in CuCl (whose measured phonon we took from memory), and holes, edges of d or f bands and compounds of Pb, Bi or Po weren't tested."}, "notes": ["Spin–orbit coupling is left out. Where an edge is made of the levels of Hg or Br, other than s levels, it can change that carrier's mass severalfold, and the other values change with the mass.", "Masses are in electron masses, at the polar phonons' energy from each band edge, and α is the Fröhlich coupling. The model leaves out short-range forces, which can trap a carrier whatever its α.", "The remaining notes are on the crystal's structure and ground state.", "The gap of a halide in r²SCAN+rVV10 is typically 25 to 35% too narrow, by our tests."], "caution": "Some of these results are doubtful; see the notes after them.", "structure": {"cell": {"a": 8, "c": 9.722}, "sites": [["Cs", "3a", 0.3018, 0, "1/3"], ["Hg", "3b", 0.3299, 0, "5/6"], ["Br", "3a", 0.7902, 0, "1/3"], ["Br", "6c", 0.2429, 0.7341, 0.0092]], "relaxed_in": "r²SCAN+rVV10", "starting_structure": "a calculated one from the Materials Cloud three-dimensional crystals database, as copied in the data set Massive Atomic Diversity"}, "values": {"electron_frohlich_coupling": null, "electron_polaron_binding_meV": null, "electron_polaron_mass_m_e": null, "hole_frohlich_coupling": null, "hole_polaron_binding_meV": null, "hole_polaron_mass_m_e": null, "mean_longitudinal_polar_phonon_meV": null}, "ground_state": {"method": "r²SCAN+rVV10", "program": "dft", "energy_above_hull_meV_per_atom": 0, "magnetic_order": "none"}, "notes_on_the_results": {"notes": ["A polar vibration is so soft that the coupling depends on small errors in the forces. The lowest polar one lies at 23 cm⁻¹, and its kinetic energy is 78% Br and 12% Hg. Adding (2.5 meV)² to the square of each vibration's energy changes the coupling by more than our limit of 8%.", "ε∞ is 3.99 and ε₀ is 13.0, and 1/ε∞ − 1/ε₀, as a mean over directions, is 0.174. The longitudinal polar modes that screen most lie between 6 and 22 meV. One mean stands for them only roughly. Of all this, only ε∞ counts as a value.", "Electrons, at Γ: the conductivity mass is 0.49, and α uses ⟨√m⟩² = 0.50. Summed over the polar modes, α is 4.41, and with a mean phonon of 11 meV the length √(ħ/2mω) is 26.3 Å. The polaron is bound by 52.2 meV, and its mass is 1.5. None of these numbers for the electrons counts as a value, since they rest on that soft vibration.", "Holes, at M: the conductivity mass is 0.96, and α uses ⟨√m⟩² = 0.97. Summed over the polar modes, α is 6.16, and with a mean phonon of 11 meV the length √(ħ/2mω) is 18.8 Å. The polaron is bound by 76.9 meV, and its mass is 7.9. The polaron's binding and mass are unsure, since so strongly coupled a carrier may well trap itself and hop, which a large polaron's model doesn't describe. None of these numbers for the holes counts as a value, since they rest on that soft vibration."]}, "run_times": {"this_property": ["r²SCAN+rVV10 finite-difference Γ-point phonons with their ground state (15 atoms, 36 k-points): 93 s on 16 vCPUs (AMD EPYC).", "r²SCAN DFPT permittivity and Born charges with their ground state (15 atoms, 36 k-points, further k-points of its own for the field's response): 31 s on 16 vCPUs (AMD EPYC).", "r²SCAN+rVV10 single point with band energies, 2 runs (15 atoms, 18 k-points): 18 s (bands at 56 k-points) and 31 s (bands at 98 k-points) on 16 vCPUs (AMD EPYC).", "Together these used 46 vCPU-minutes."]}}